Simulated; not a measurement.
{"formula": "B4C", "space_group": "R-3m", "property": "sound speeds, the Debye temperature, and rough estimates of the thermal conductivity", "method": {"name": "Christoffel's equation for sound, starting from the crystal as relaxed in MS2", "program": "VASP 6.6.1", "run_in": "MS2", "by_quantity": ["Debye temperature, longitudinal speed of sound, transverse speed of sound: MS2, from the elastic constants"], "in_general": "The elastic constants, from strained cells in the ground state's own method, give the speeds and the Debye temperature. Cahill's model gives the conductivity of a glass, and Slack's formula a rough one for the crystal, with no scattering calculated and the anharmonicity guessed from Poisson's ratio. In our test on 51 measured crystals, with r²SCAN's elastic constants, Slack's was typically off by a factor of 2.6, either way. The ground state's own program gives the stresses. Our own scripts fit the elastic constants to them, and apply the published formulas.", "caveats": ["This is the ideal B₁₂(CCC) structure that was first published. Real boron carbide has mostly B₁₁C icosahedra and C–B–C chains, and a model of that is calculated apart."]}, "values": {"longitudinal_sound_speed_of_a_polycrystal_in_km/s": 14.07, "shear_sound_speed_of_a_polycrystal_in_km/s": 8.74, "Debye_mean_of_the_sound_speeds_in_km/s": 9.59, "highest_sound_speed_in_any_direction_in_km/s": 14.96, "lowest_sound_speed_in_any_direction_in_km/s": 7.74, "acoustic_impedance_of_a_polycrystal_in_MRayl": 35.3, "Debye_temperature_from_the_elastic_constants_in_K": 1472, "least_lattice_thermal_conductivity_at_300_K_by_Cahill's_model_in_W/(m_K)": 1.87, "lattice_thermal_conductivity_at_300_K_by_Slack's_formula_in_W/(m_K)": 81.3}, "structure": {"cell": {"a": 5.609, "c": 12.074}, "sites": [["B", "18h", 0.1081, 0.8919, 0.3861], ["B", "18h", 0.1658, 0.8342, 0.1406], ["C", "3a", 0, 0, 0], ["C", "6c", 0, 0, 0.1102]], "relaxed_in": "MS2", "starting_structure": "a calculated one from the Materials Project"}, "notes_on_the_results": {"notes": ["Sound, from the elastic constants by VASP's MS2: in a polycrystal 14.07 km/s lengthwise and 8.74 in shear, from a bulk modulus of 242 GPa, a shear modulus of 192 GPa and a density of 2.51 g/cm³. Its acoustic impedance is 35.3 MRayl.", "The three waves' speeds in km/s are 14.58, 9.27 and 7.74 along a; 14.96, 7.95 and 7.95 along c. Over all directions they range from 7.74 to 14.96.", "Debye temperature: 1472 K, from a mean speed of 9.59 km/s, which is over the single crystal's directions and weights the slowest waves most.", "Cahill's model gives 1.87 W/(m K) at 300 K for the conductivity that its lattice would have as a glass, which is roughly the least that it could have.", "Slack's formula gives 81 W/(m K) at 300 K, for 15 atoms in the primitive cell and a Grüneisen parameter of 1.24, which is only guessed from Poisson's ratio, 0.19. No scattering of phonons was calculated."]}, "run_times": {"this_calculation": ["The learned potential PET-OMat, finite-difference Hessian to precondition DFT's relaxation, 5 runs (15 atoms): 8 to 9 s each on 4 vCPUs (AMD EPYC), summing to 44 s.", "VASP, MS2 relaxation in a fixed cell for the elastic constants, 4 runs (15 atoms, 175 k-points): from 1.7 min (3 steps) to 4.2 min (4 steps) on 16 vCPUs, summing to 10 min.", "VASP, MS2 relaxation in a fixed cell for the elastic constants (15 atoms, 175 k-points, 2 steps): 84 s on 4 vCPUs (Intel Xeon).", "Together these used 2.8 vCPU-hours."]}}